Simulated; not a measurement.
{"material": "amorphous In₂Si₂O₇ on GaSb", "family": "amorphous insulators on silicon, germanium and other cubic channels", "design": {"channel": "GaSb", "host": "Si", "guest": "In", "share": 0.5, "nitrogen": 0}, "what": "one periodic stack of amorphous In₂Si₂O₇ and GaSb(001), with two interfaces", "formula": "Ga48In32O124Sb40Si32", "method": "A stack is periodic, with two abrupt interfaces on GaSb(001), and has no native oxide, interlayer, hydrogen or fixed charge. Both of the channel's faces end in Ga. The insulator has just enough extra anions to take the electrons of the faces' cut bonds. The insulator was melted and quenched between the faces by the learned potential PET-MAD, with every mass set to 25 u, under restraints that keep the channel whole, its back bonds free of anions, the anions apart and the film unpolarised. Then r²SCAN relaxed it for up to about eight steps at one k-point, with the channel's inner planes held, and lined up the two sides by the potentials at their atoms. The insulator's edges are medians over 6 cells of the glass alone, which PET-MAD quenched and r²SCAN relaxed. They are from PBE0 with 1/ε∞ of exact exchange, in one snapshot of PET-MAD's zero-point and 300 K vibrations. The channel's edges are HSE06's at r²SCAN's lattice, with the valence edge raised as spin–orbit coupling raises r²SCAN's. The code is our DFT code, but for the channel's lattice and spin–orbit shift and the glass's ε∞, which are VASP's.", "check_against_measurements": {"summary": "This method failed its check, against internal photoemission from one group on 12 channels and photoemission from seven groups on silicon. Between channels, a change in the insulator's conduction edge over the channel's valence edge was 0.68 eV off (root mean square), where 0.5 was allowed and predicting no change gives 0.70. A change of insulator was 0.69 eV off for electrons, against 0.64, and 0.87 for holes, against 0.92. Without silica, both were about twice as far off as predicting no change. Against internal photoemission, the conduction edges of insulators other than silica lay 0.5 eV too low on silicon, on average, and 0.5 eV too high on germanium. Barriers for holes were 0.7 eV too high on average, and Al₂O₃'s and HfO₂'s on silicon 0.9 to 2.3 eV too high. Nine of the alloy channels weren't compared, SiGe among them. The channel's gap, which the barrier for electrons subtracts, is unchecked, as are the density, the permittivity and the bonds.", "properties": {}}, "caveats": ["The potential feels no long-range field, and it sets where the ions near the interface end up, and so the interface's dipole. Melting eight pairs again in r²SCAN moved their mean barriers by up to 0.7 eV, and the standard errors leave that out.", "A stack has a gap if r²SCAN gives it over 0.3 eV at its one k-point. The others are averaged in, and the mean is unsound if they are the majority.", "By our own rule, a cell is partly crystallised if its cations' strongest Bragg peak is over half a perfect crystal's. Glassy ones have 0.15 to 0.4 of it, and some lie between.", "The hybrid's gaps of these glasses can miss those of real films by about 2 eV either way. Silica's is 9.9 eV against a measured 8.9 (Afanas'ev and Stesmans, 2000)."], "this_stack": {"electron_barrier_ev": null, "hole_barrier_ev": null, "r2scan_gap_at_one_k_point_ev": 0.028}, "mean_of_all_stacks": {"electron_barrier_ev": null, "hole_barrier_ev": null, "percent_with_a_gap": 0.0}, "partly_crystallised": false, "strongest_bragg_peak_of_the_cations": 0.134, "mean_atom_of_the_channel_faces": {"bonds_to_insulator_anions": 2.125, "bonds_to_insulator_cations": 0.062, "bonds_along_the_face": 0.0, "share_with_under_four_bonds": 0.0}, "largest_force_left_ev_angstrom": 0.408, "quench_ps": 13.8, "structure_from_learned_potential": {"lattice_angstrom": [[12.272, 0.0, 0.0], [0.0, 12.272, 0.0], [0.0, 0.0, 35.847]], "sites_fractional": [["Ga", 0.0226, 0.0213, 0.4204], ["Ga", 0.2373, 0.2357, 0.4139], ["Ga", 0.0578, 0.5426, 0.4308], ["Ga", 0.231, 0.7635, 0.4306], ["Ga", 0.463, 0.9239, 0.4405], ["Ga", 0.7333, 0.2616, 0.4437], ["Ga", 0.5187, 0.5323, 0.4238], ["Ga", 0.7296, 0.7115, 0.429], ["Sb", 0.1218, 0.3856, 0.3815], ["Sb", 0.3893, 0.1065, 0.3886], ["Sb", 0.1297, 0.8808, 0.3795], ["Sb", 0.373, 0.6377, 0.3835], ["Sb", 0.6242, 0.3712, 0.3885], ["Sb", 0.8644, 0.1387, 0.3913], ["Sb", 0.6179, 0.8629, 0.3898], ["Sb", 0.8873, 0.6231, 0.3873], ["Ga", 0.9941, 0.2496, 0.344], ["Ga", 0.2589, 0.0073, 0.3413], ["Ga", 0.9986, 0.7499, 0.3423], ["Ga", 0.2576, 0.5045, 0.3422], ["Ga", 0.5003, 0.2456, 0.3448], ["Ga", 0.7483, 0.0024, 0.3472], ["Ga", 0.501, 0.7504, 0.3415], ["Ga", 0.754, 0.4983, 0.3455], ["Sb", 0.125, 0.125, 0.2995], ["Sb", 0.375, 0.375, 0.2995], ["Sb", 0.125, 0.625, 0.2995], ["Sb", 0.375, 0.875, 0.2995], ["Sb", 0.625, 0.125, 0.2995], ["Sb", 0.875, 0.375, 0.2995], ["Sb", 0.625, 0.625, 0.2995], ["Sb", 0.875, 0.875, 0.2995], ["Ga", 0.0, 0.0, 0.2568], ["Ga", 0.25, 0.25, 0.2568], ["Ga", 0.0, 0.5, 0.2568], ["Ga", 0.25, 0.75, 0.2568], ["Ga", 0.5, 0.0, 0.2568], ["Ga", 0.75, 0.25, 0.2568], ["Ga", 0.5, 0.5, 0.2568], ["Ga", 0.75, 0.75, 0.2568], ["Sb", 0.125, 0.375, 0.214], ["Sb", 0.375, 0.125, 0.214], ["Sb", 0.125, 0.875, 0.214], ["Sb", 0.375, 0.625, 0.214], ["Sb", 0.625, 0.375, 0.214], ["Sb", 0.875, 0.125, 0.214], ["Sb", 0.625, 0.875, 0.214], ["Sb", 0.875, 0.625, 0.214], ["Ga", 0.0, 0.25, 0.1712], ["Ga", 0.25, 0.0, 0.1712], ["Ga", 0.0, 0.75, 0.1712], ["Ga", 0.25, 0.5, 0.1712], ["Ga", 0.5, 0.25, 0.1712], ["Ga", 0.75, 0.0, 0.1712], ["Ga", 0.5, 0.75, 0.1712], ["Ga", 0.75, 0.5, 0.1712], ["Sb", 0.125, 0.125, 0.1284], ["Sb", 0.375, 0.375, 0.1284], ["Sb", 0.125, 0.625, 0.1284], ["Sb", 0.375, 0.875, 0.1284], ["Sb", 0.625, 0.125, 0.1284], ["Sb", 0.875, 0.375, 0.1284], ["Sb", 0.625, 0.625, 0.1284], ["Sb", 0.875, 0.875, 0.1284], ["Ga", 0.0037, 0.9939, 0.0883], ["Ga", 0.2546, 0.2483, 0.0842], ["Ga", 0.9966, 0.499, 0.0821], ["Ga", 0.2604, 0.7406, 0.0864], ["Ga", 0.495, 0.0088, 0.0849], ["Ga", 0.753, 0.252, 0.0841], ["Ga", 0.5075, 0.4955, 0.0836], ["Ga", 0.7484, 0.7524, 0.0846], ["Sb", 0.1491, 0.3823, 0.0371], ["Sb", 0.3761, 0.1329, 0.0384], ["Sb", 0.1225, 0.8607, 0.0487], ["Sb", 0.3954, 0.6332, 0.0418], ["Sb", 0.6415, 0.3855, 0.0379], ["Sb", 0.886, 0.1188, 0.0469], ["Sb", 0.6297, 0.893, 0.0431], ["Sb", 0.8796, 0.6389, 0.0419], ["Ga", 0.9941, 0.2147, 0.9941], ["Ga", 0.2534, 0.9731, 0.0081], ["Ga", 0.0523, 0.7129, 0.9981], ["Ga", 0.2527, 0.5363, 0.997], ["Ga", 0.4989, 0.2824, 0.9963], ["Ga", 0.7687, 0.9997, 0.9997], ["Ga", 0.478, 0.8087, 0.0025], ["Ga", 0.7496, 0.54, 0.993], ["O", 0.6036, 0.372, 0.8549], ["In", 0.3441, 0.2984, 0.5117], ["O", 0.5998, 0.5788, 0.877], ["O", 0.2623, 0.0256, 0.8298], ["O", 0.0001, 0.9519, 0.464], ["O", 0.1396, 0.2711, 0.9909], ["O", 0.9663, 0.7689, 0.5009], ["In", 0.1614, 0.417, 0.8392], ["O", 0.0165, 0.3986, 0.5557], ["Si", 0.1284, 0.2843, 0.721], ["Si", 0.1176, 0.7566, 0.5961], ["O", 0.8139, 0.617, 0.5209], ["Si", 0.2146, 0.008, 0.9223], ["In", 0.5244, 0.9277, 0.6442], ["O", 0.3109, 0.7744, 0.8009], ["In", 0.3023, 0.1698, 0.8608], ["In", 0.999, 0.9075, 0.7084], ["O", 0.437, 0.4088, 0.9777], ["Si", 0.9493, 0.5806, 0.8623], ["In", 0.7289, 0.5936, 0.5724], ["O", 0.0858, 0.2795, 0.6786], ["O", 0.9304, 0.2631, 0.883], ["In", 0.3405, 0.2324, 0.7665], ["In", 0.2051, 0.6949, 0.8382], ["O", 0.887, 0.4671, 0.8566], ["In", 0.7999, 0.7231, 0.6661], ["O", 0.512, 0.5965, 0.6694], ["O", 0.7964, 0.0576, 0.6772], ["O", 0.9121, 0.858, 0.8578], ["O", 0.7182, 0.95, 0.8479], ["O", 0.17, 0.7719, 0.6938], ["In", 0.5481, 0.4096, 0.5798], ["O", 0.8126, 0.6968, 0.6077], ["O", 0.2005, 0.2659, 0.8033], ["O", 0.3376, 0.858, 0.9921], ["O", 0.7454, 0.8024, 0.9023], ["Si", 0.9459, 0.7896, 0.8208], ["O", 0.6007, 0.0371, 0.6085], ["O", 0.9954, 0.7658, 0.5793], ["O", 0.15, 0.8677, 0.6155], ["In", 0.2535, 0.9906, 0.6145], ["O", 0.2225, 0.6998, 0.8959], ["O", 0.1801, 0.4035, 0.7313], ["O", 0.2262, 0.543, 0.8096], ["In", 0.1015, 0.6086, 0.9244], ["In", 0.9895, 0.9552, 0.9461], ["O", 0.611, 0.7898, 0.7907], ["Si", 0.1249, 0.3518, 0.5741], ["O", 0.777, 0.8514, 0.7014], ["O", 0.0256, 0.5581, 0.9784], ["In", 0.2972, 0.7824, 0.5133], ["Si", 0.0514, 0.8665, 0.4926], ["O", 0.3968, 0.4537, 0.6093], ["Si", 0.8388, 0.7448, 0.5084], ["In", 0.2748, 0.0398, 0.7022], ["O", 0.8551, 0.9026, 0.6144], ["O", 0.4915, 0.8047, 0.9502], ["Si", 0.5552, 0.1211, 0.4929], ["Si", 0.1558, 0.2257, 0.644], ["Si", 0.7314, 0.9727, 0.7028], ["O", 0.0381, 0.1119, 0.8127], ["Si", 0.6147, 0.5765, 0.6972], ["In", 0.7082, 0.4999, 0.4943], ["Si", 0.514, 0.116, 0.8288], ["O", 0.9329, 0.3494, 0.9878], ["In", 0.3213, 0.7574, 0.9405], ["O", 0.1978, 0.6669, 0.9738], ["O", 0.2143, 0.3116, 0.5447], ["O", 0.6554, 0.5825, 0.4429], ["In", 0.278, 0.7629, 0.7375], ["Si", 0.0879, 0.6876, 0.6732], ["O", 0.6865, 0.1904, 0.9057], ["O", 0.735, 0.1205, 0.9708], ["O", 0.0406, 0.4252, 0.9268], ["Si", 0.541, 0.7384, 0.7555], ["O", 0.0239, 0.2204, 0.492], ["O", 0.4655, 0.2171, 0.4892], ["In", 0.8431, 0.7371, 0.9447], ["O", 0.5914, 0.464, 0.7201], ["O", 0.2046, 0.0833, 0.5722], ["O", 0.1935, 0.4486, 0.6005], ["O", 0.6339, 0.3693, 0.7836], ["Si", 0.8002, 0.9036, 0.8791], ["In", 0.3694, 0.5214, 0.7818], ["O", 0.7455, 0.1661, 0.5843], ["O", 0.7212, 0.0128, 0.7479], ["O", 0.2465, 0.1356, 0.9154], ["O", 0.5282, 0.1978, 0.9568], ["O", 0.999, 0.5044, 0.4737], ["O", 0.9807, 0.1306, 0.9514], ["In", 0.7328, 0.9081, 0.7934], ["O", 0.8831, 0.8372, 0.7854], ["O", 0.539, 0.2469, 0.5895], ["O", 0.6606, 0.1568, 0.4681], ["O", 0.5773, 0.5891, 0.5172], ["O", 0.1784, 0.0985, 0.6549], ["O", 0.2312, 0.2748, 0.4663], ["O", 0.4021, 0.6957, 0.6129], ["O", 0.2068, 0.0904, 0.5], ["O", 0.5882, 0.1034, 0.5367], ["Si", 0.665, 0.307, 0.822], ["In", 0.5253, 0.6856, 0.8338], ["O", 0.0988, 0.5712, 0.6955], ["Si", 0.9544, 0.4528, 0.9614], ["Si", 0.1378, 0.1801, 0.477], ["O", 0.5654, 0.2431, 0.7285], ["O", 0.0129, 0.7759, 0.9519], ["In", 0.8449, 0.1627, 0.9173], ["O", 0.0414, 0.2488, 0.753], ["In", 0.3558, 0.9436, 0.7874], ["Si", 0.2109, 0.5122, 0.7069], ["O", 0.4904, 0.6351, 0.7788], ["O", 0.4436, 0.5191, 0.8369], ["O", 0.1808, 0.6231, 0.4296], ["In", 0.4865, 0.9369, 0.9029], ["In", 0.1708, 0.3101, 0.9336], ["Si", 0.6302, 0.1296, 0.941], ["O", 0.1656, 0.9905, 0.9643], ["O", 0.9358, 0.6395, 0.902], ["Si", 0.8718, 0.8025, 0.5866], ["O", 0.4541, 0.422, 0.9032], ["O", 0.3162, 0.9257, 0.9144], ["Si", 0.4009, 0.4739, 0.9409], ["O", 0.0118, 0.3306, 0.8205], ["O", 0.8595, 0.9938, 0.9055], ["O", 0.5078, 0.0047, 0.4788], ["O", 0.7965, 0.3625, 0.4773], ["O", 0.7298, 0.5769, 0.6763], ["O", 0.6003, 0.003, 0.9347], ["O", 0.428, 0.6036, 0.94], ["O", 0.4461, 0.8205, 0.7413], ["O", 0.5838, 0.5787, 0.6013], ["O", 0.3647, 0.6292, 0.5243], ["O", 0.3679, 0.976, 0.6563], ["O", 0.4993, 0.7839, 0.8778], ["O", 0.3632, 0.8174, 0.456], ["Si", 0.458, 0.5426, 0.5086], ["Si", 0.5251, 0.4691, 0.8684], ["Si", 0.6148, 0.1442, 0.5786], ["O", 0.6991, 0.4383, 0.5533], ["O", 0.428, 0.3782, 0.7584], ["O", 0.4413, 0.4996, 0.4666], ["O", 0.2, 0.7102, 0.5636], ["In", 0.3113, 0.5916, 0.5808], ["O", 0.0935, 0.2593, 0.6062], ["In", 0.1023, 0.9778, 0.8387], ["O", 0.1193, 0.6639, 0.6296], ["O", 0.107, 0.9739, 0.897], ["Si", 0.0712, 0.2277, 0.7967], ["O", 0.5982, 0.9834, 0.6936], ["O", 0.9249, 0.66, 0.8269], ["Si", 0.2902, 0.4124, 0.6313], ["O", 0.1623, 0.8051, 0.4775], ["O", 0.7954, 0.3024, 0.8253], ["O", 0.8538, 0.8965, 0.9767], ["O", 0.0827, 0.5572, 0.862], ["O", 0.0924, 0.9315, 0.5299], ["O", 0.6177, 0.6849, 0.7244], ["O", 0.0798, 0.8135, 0.8202], ["Si", 0.9009, 0.3378, 0.8488], ["O", 0.627, 0.1796, 0.8213], ["O", 0.4326, 0.4336, 0.5348], ["Si", 0.5603, 0.362, 0.7462], ["O", 0.6981, 0.6628, 0.9653], ["O", 0.2376, 0.9293, 0.7444], ["O", 0.7662, 0.7753, 0.4731], ["O", 0.4667, 0.0791, 0.869], ["Si", 0.5189, 0.663, 0.6297], ["O", 0.3066, 0.9273, 0.5397], ["O", 0.8334, 0.4982, 0.9521], ["O", 0.2775, 0.4798, 0.6697], ["O", 0.2891, 0.5888, 0.7334], ["Si", 0.2015, 0.008, 0.5357], ["In", 0.5621, 0.0819, 0.7416], ["In", 0.5853, 0.6891, 0.9223], ["O", 0.1258, 0.1327, 0.4335], ["O", 0.2277, 0.3179, 0.8787], ["In", 0.9607, 0.371, 0.5025], ["O", 0.2303, 0.1996, 0.7241], ["O", 0.2644, 0.4653, 0.9453], ["O", 0.394, 0.0813, 0.7442], ["O", 0.5178, 0.0139, 0.7991], ["O", 0.2767, 0.2844, 0.641], ["In", 0.7812, 0.0483, 0.6206], ["O", 0.4176, 0.2066, 0.818], ["O", 0.5898, 0.7757, 0.6369], ["O", 0.8083, 0.8133, 0.5467], ["O", 0.9662, 0.7373, 0.6771]]}, "structure_after_r2scan": {"lattice_angstrom": [[12.272, 0.0, 0.0], [0.0, 12.272, 0.0], [0.0, 0.0, 35.847]], "sites_fractional": [["Ga", 0.0164, 0.0203, 0.4186], ["Ga", 0.2327, 0.2317, 0.4133], ["Ga", 0.0484, 0.5452, 0.4309], ["Ga", 0.2247, 0.7642, 0.4308], ["Ga", 0.451, 0.9336, 0.4405], ["Ga", 0.7317, 0.2549, 0.4419], ["Ga", 0.5118, 0.5246, 0.424], ["Ga", 0.7187, 0.7105, 0.4278], ["Sb", 0.1197, 0.3853, 0.3827], ["Sb", 0.3849, 0.1057, 0.388], ["Sb", 0.1264, 0.8802, 0.3789], ["Sb", 0.3711, 0.6367, 0.3844], ["Sb", 0.621, 0.3687, 0.3881], ["Sb", 0.861, 0.1388, 0.3901], ["Sb", 0.6092, 0.8644, 0.3911], ["Sb", 0.8812, 0.6248, 0.3877], ["Ga", 0.9943, 0.25, 0.3436], ["Ga", 0.2562, 0.0048, 0.3406], ["Ga", 0.9958, 0.7478, 0.3421], ["Ga", 0.2547, 0.5029, 0.3426], ["Ga", 0.4984, 0.2446, 0.344], ["Ga", 0.7444, 0.9993, 0.3472], ["Ga", 0.4992, 0.7495, 0.3417], ["Ga", 0.752, 0.4976, 0.3453], ["Sb", 0.125, 0.125, 0.2995], ["Sb", 0.375, 0.375, 0.2995], ["Sb", 0.125, 0.625, 0.2995], ["Sb", 0.375, 0.875, 0.2995], ["Sb", 0.625, 0.125, 0.2995], ["Sb", 0.875, 0.375, 0.2995], ["Sb", 0.625, 0.625, 0.2995], ["Sb", 0.875, 0.875, 0.2995], ["Ga", 0.0, 0.0, 0.2568], ["Ga", 0.25, 0.25, 0.2568], ["Ga", 0.0, 0.5, 0.2568], ["Ga", 0.25, 0.75, 0.2568], ["Ga", 0.5, 0.0, 0.2568], ["Ga", 0.75, 0.25, 0.2568], ["Ga", 0.5, 0.5, 0.2568], ["Ga", 0.75, 0.75, 0.2568], ["Sb", 0.125, 0.375, 0.214], ["Sb", 0.375, 0.125, 0.214], ["Sb", 0.125, 0.875, 0.214], ["Sb", 0.375, 0.625, 0.214], ["Sb", 0.625, 0.375, 0.214], ["Sb", 0.875, 0.125, 0.214], ["Sb", 0.625, 0.875, 0.214], ["Sb", 0.875, 0.625, 0.214], ["Ga", 0.0, 0.25, 0.1712], ["Ga", 0.25, 0.0, 0.1712], ["Ga", 0.0, 0.75, 0.1712], ["Ga", 0.25, 0.5, 0.1712], ["Ga", 0.5, 0.25, 0.1712], ["Ga", 0.75, 0.0, 0.1712], ["Ga", 0.5, 0.75, 0.1712], ["Ga", 0.75, 0.5, 0.1712], ["Sb", 0.125, 0.125, 0.1284], ["Sb", 0.375, 0.375, 0.1284], ["Sb", 0.125, 0.625, 0.1284], ["Sb", 0.375, 0.875, 0.1284], ["Sb", 0.625, 0.125, 0.1284], ["Sb", 0.875, 0.375, 0.1284], ["Sb", 0.625, 0.625, 0.1284], ["Sb", 0.875, 0.875, 0.1284], ["Ga", 0.9985, 0.9986, 0.0893], ["Ga", 0.2479, 0.2471, 0.0843], ["Ga", 0.9948, 0.5056, 0.0849], ["Ga", 0.2606, 0.7394, 0.0863], ["Ga", 0.491, 0.0123, 0.0848], ["Ga", 0.7534, 0.2519, 0.0846], ["Ga", 0.5033, 0.4989, 0.0834], ["Ga", 0.7488, 0.7526, 0.0836], ["Sb", 0.1238, 0.3906, 0.0404], ["Sb", 0.3691, 0.1349, 0.0377], ["Sb", 0.1276, 0.8737, 0.0508], ["Sb", 0.3795, 0.6229, 0.0387], ["Sb", 0.6374, 0.3816, 0.0397], ["Sb", 0.8823, 0.1173, 0.0458], ["Sb", 0.6208, 0.8884, 0.0432], ["Sb", 0.8818, 0.6365, 0.0382], ["Ga", 0.0155, 0.1916, 0.9948], ["Ga", 0.2519, 0.977, 0.005], ["Ga", 0.0533, 0.74, 0.001], ["Ga", 0.2189, 0.5309, 0.994], ["Ga", 0.4918, 0.2816, 0.9984], ["Ga", 0.7582, 0.9975, 0.0011], ["Ga", 0.4686, 0.7999, 0.003], ["Ga", 0.7532, 0.5123, 0.9933], ["O", 0.5849, 0.3587, 0.8541], ["In", 0.3396, 0.3081, 0.5103], ["O", 0.584, 0.565, 0.8768], ["O", 0.2466, 0.018, 0.8251], ["O", 0.9821, 0.9451, 0.4602], ["O", 0.1592, 0.2256, 0.9885], ["O", 0.9506, 0.7598, 0.4965], ["In", 0.1402, 0.4097, 0.8457], ["O", 0.0196, 0.3955, 0.5527], ["Si", 0.1052, 0.2687, 0.7207], ["Si", 0.0987, 0.7377, 0.5957], ["O", 0.7971, 0.6137, 0.5186], ["Si", 0.2057, 0.9915, 0.9194], ["In", 0.5061, 0.9221, 0.6409], ["O", 0.2719, 0.7711, 0.7978], ["In", 0.289, 0.1589, 0.8574], ["In", 0.9908, 0.8909, 0.6932], ["O", 0.4427, 0.4125, 0.9793], ["Si", 0.9229, 0.5673, 0.8681], ["In", 0.6905, 0.5993, 0.5655], ["O", 0.0615, 0.2623, 0.6785], ["O", 0.9002, 0.235, 0.8767], ["In", 0.3179, 0.2187, 0.7651], ["In", 0.1817, 0.6914, 0.8387], ["O", 0.8661, 0.4509, 0.8621], ["In", 0.7726, 0.708, 0.6619], ["O", 0.4845, 0.5929, 0.6693], ["O", 0.7796, 0.0427, 0.6776], ["O", 0.8779, 0.8374, 0.8643], ["O", 0.684, 0.9347, 0.8526], ["O", 0.1363, 0.7506, 0.6936], ["In", 0.5344, 0.3983, 0.5808], ["O", 0.783, 0.6907, 0.6035], ["O", 0.1829, 0.2555, 0.8038], ["O", 0.3329, 0.8579, 0.9908], ["O", 0.7169, 0.7995, 0.9101], ["Si", 0.9132, 0.7769, 0.8261], ["O", 0.5933, 0.0258, 0.6064], ["O", 0.9766, 0.7472, 0.5787], ["O", 0.1259, 0.8482, 0.6177], ["In", 0.2267, 0.9741, 0.6106], ["O", 0.2071, 0.7003, 0.8959], ["O", 0.1623, 0.3861, 0.7298], ["O", 0.2004, 0.5344, 0.8138], ["In", 0.0767, 0.6335, 0.9252], ["In", 0.9756, 0.9523, 0.9428], ["O", 0.5834, 0.776, 0.7917], ["Si", 0.1214, 0.343, 0.5729], ["O", 0.7535, 0.8342, 0.698], ["O", 0.034, 0.5328, 0.9699], ["In", 0.2807, 0.79, 0.5136], ["Si", 0.0319, 0.861, 0.4894], ["O", 0.3951, 0.4305, 0.6141], ["Si", 0.8235, 0.7407, 0.5059], ["In", 0.2573, 0.0289, 0.6985], ["O", 0.8442, 0.8904, 0.6137], ["O", 0.4887, 0.7938, 0.951], ["Si", 0.5503, 0.1271, 0.4928], ["Si", 0.137, 0.2163, 0.6437], ["Si", 0.7117, 0.9559, 0.7018], ["O", 0.0183, 0.1058, 0.813], ["Si", 0.5863, 0.5679, 0.697], ["In", 0.6963, 0.4927, 0.4916], ["Si", 0.5029, 0.1041, 0.8261], ["O", 0.9904, 0.3501, 0.0055], ["In", 0.3162, 0.7509, 0.9403], ["O", 0.1833, 0.6734, 0.9751], ["O", 0.2154, 0.2949, 0.5465], ["O", 0.6462, 0.5797, 0.4425], ["In", 0.2466, 0.7501, 0.7372], ["Si", 0.0609, 0.6628, 0.6711], ["O", 0.6674, 0.1879, 0.9075], ["O", 0.7177, 0.1162, 0.9719], ["O", 0.0235, 0.3507, 0.9315], ["Si", 0.5119, 0.7261, 0.7566], ["O", 0.0182, 0.2203, 0.4904], ["O", 0.4769, 0.2376, 0.4952], ["In", 0.8251, 0.7365, 0.9506], ["O", 0.5606, 0.4544, 0.7186], ["O", 0.1508, 0.0736, 0.5742], ["O", 0.1929, 0.4392, 0.5991], ["O", 0.605, 0.36, 0.7822], ["Si", 0.7709, 0.895, 0.8837], ["In", 0.3392, 0.5073, 0.7838], ["O", 0.7393, 0.1589, 0.586], ["O", 0.6989, 0.9945, 0.7468], ["O", 0.2405, 0.1176, 0.912], ["O", 0.51, 0.1932, 0.959], ["O", 0.9883, 0.5052, 0.4734], ["O", 0.963, 0.122, 0.9524], ["In", 0.6972, 0.9023, 0.7964], ["O", 0.8456, 0.8249, 0.7919], ["O", 0.5308, 0.2351, 0.5886], ["O", 0.6517, 0.1518, 0.465], ["O", 0.568, 0.5996, 0.5178], ["O", 0.159, 0.0875, 0.6524], ["O", 0.2297, 0.2667, 0.4669], ["O", 0.3779, 0.6775, 0.6102], ["O", 0.1885, 0.0807, 0.5007], ["O", 0.5918, 0.0969, 0.535], ["Si", 0.6455, 0.2998, 0.8198], ["In", 0.505, 0.6693, 0.8348], ["O", 0.0738, 0.548, 0.6938], ["Si", 0.9684, 0.4183, 0.9649], ["Si", 0.1316, 0.1758, 0.4764], ["O", 0.5373, 0.2346, 0.7268], ["O", 0.0006, 0.7754, 0.952], ["In", 0.8263, 0.161, 0.9198], ["O", 0.0194, 0.2423, 0.7539], ["In", 0.3366, 0.9331, 0.7829], ["Si", 0.189, 0.4969, 0.7064], ["O", 0.456, 0.6264, 0.7801], ["O", 0.4241, 0.5037, 0.8377], ["O", 0.1714, 0.6252, 0.4313], ["In", 0.4817, 0.9256, 0.9004], ["In", 0.1789, 0.2829, 0.935], ["Si", 0.6113, 0.1258, 0.9424], ["O", 0.1572, 0.9762, 0.9617], ["O", 0.903, 0.6272, 0.9075], ["Si", 0.8549, 0.7915, 0.5845], ["O", 0.4413, 0.4115, 0.905], ["O", 0.3084, 0.911, 0.9115], ["Si", 0.3915, 0.4673, 0.9428], ["O", 0.9946, 0.3261, 0.8214], ["O", 0.8354, 0.9895, 0.9068], ["O", 0.4821, 0.0209, 0.4791], ["O", 0.7896, 0.3567, 0.4764], ["O", 0.7015, 0.5663, 0.6764], ["O", 0.5802, 0.9999, 0.9357], ["O", 0.4142, 0.5975, 0.9389], ["O", 0.4195, 0.81, 0.7416], ["O", 0.5652, 0.5688, 0.602], ["O", 0.3541, 0.6404, 0.5211], ["O", 0.3477, 0.9667, 0.6513], ["O", 0.4835, 0.7696, 0.8783], ["O", 0.3508, 0.8274, 0.4574], ["Si", 0.4485, 0.5523, 0.5091], ["Si", 0.5077, 0.4554, 0.869], ["Si", 0.6101, 0.1355, 0.5776], ["O", 0.6747, 0.4355, 0.5496], ["O", 0.3996, 0.3682, 0.7576], ["O", 0.4418, 0.4915, 0.4693], ["O", 0.1834, 0.6989, 0.5631], ["In", 0.2962, 0.5742, 0.5756], ["O", 0.0805, 0.2591, 0.6061], ["In", 0.0876, 0.9691, 0.8356], ["O", 0.0986, 0.6425, 0.6282], ["O", 0.0952, 0.9615, 0.8946], ["Si", 0.053, 0.222, 0.7974], ["O", 0.5792, 0.9718, 0.6912], ["O", 0.8998, 0.6455, 0.8321], ["Si", 0.2822, 0.4006, 0.6328], ["O", 0.1489, 0.8075, 0.477], ["O", 0.7762, 0.3072, 0.82], ["O", 0.8451, 0.8935, 0.978], ["O", 0.057, 0.546, 0.8697], ["O", 0.0606, 0.9257, 0.5281], ["O", 0.5886, 0.6715, 0.7259], ["O", 0.0464, 0.8041, 0.8239], ["Si", 0.8786, 0.3266, 0.8473], ["O", 0.6159, 0.1699, 0.8199], ["O", 0.4086, 0.453, 0.539], ["Si", 0.5309, 0.3533, 0.745], ["O", 0.6983, 0.6265, 0.9625], ["O", 0.2155, 0.9186, 0.7395], ["O", 0.7472, 0.7762, 0.4722], ["O", 0.4554, 0.0652, 0.8658], ["Si", 0.4943, 0.6524, 0.6286], ["O", 0.271, 0.9262, 0.5465], ["O", 0.8379, 0.4289, 0.9616], ["O", 0.2613, 0.4725, 0.6699], ["O", 0.2584, 0.5756, 0.7348], ["Si", 0.1643, 0.0052, 0.5368], ["In", 0.5441, 0.0729, 0.7383], ["In", 0.5767, 0.6754, 0.9231], ["O", 0.1223, 0.1288, 0.433], ["O", 0.2237, 0.3066, 0.8791], ["In", 0.9527, 0.3696, 0.5008], ["O", 0.2041, 0.1807, 0.7244], ["O", 0.2571, 0.4516, 0.9481], ["O", 0.3756, 0.0685, 0.7414], ["O", 0.5094, 0.0031, 0.7958], ["O", 0.2576, 0.2751, 0.6443], ["In", 0.7718, 0.037, 0.6209], ["O", 0.4056, 0.1927, 0.8145], ["O", 0.5636, 0.7666, 0.6344], ["O", 0.797, 0.8111, 0.5442], ["O", 0.9396, 0.7139, 0.673]]}, "definitions": "The barrier for holes is the channel's valence edge less the insulator's, and that for electrons is the insulator's conduction edge less the channel's. By our own rule, the glass's valence edge passes over one filled level for every 20 anions, which in oxides usually puts it 0.2 to 0.7 eV under the highest, and with nitrogen can put it further. Its conduction edge passes over up to as many empty levels that are spread over fewer than ten atoms.", "notes_on_the_results": {"why_null": "Most of this design's stacks have no gap, so charge can cross their interfaces and pin the line-up. The mean barriers are left null, as are those of each stack with no gap."}, "run_times": ["r²SCAN and HSE06 on the channel's crystal in our DFT code (8 atoms): 64 s on 16 vCPUs (AMD EPYC).", "melt, quench and vibrations of the glass with PET-MAD, 6 runs (121 atoms): 1,505 to 3,036 s each on 4 vCPUs (AMD EPYC, Intel Xeon).", "r²SCAN relaxation of the glass in our DFT code, 6 runs (121 atoms): 483 to 802 s each on 16 vCPUs (AMD EPYC, Intel Xeon).", "levels of the glass in our DFT code, once with HSE06 and twice with dielectric-dependent PBE0, 6 runs (121 atoms): 249 to 633 s each on 16 vCPUs (AMD EPYC, Intel Xeon).", "melt and quench of the insulator on the channel with PET-MAD, 10 runs (276 atoms): 669 to 1,914 s each on 16 vCPUs (AMD EPYC, Intel Xeon).", "r²SCAN relaxation of the stack in our DFT code, 10 runs (276 atoms): 491 to 1,558 s each on 16 vCPUs (AMD EPYC, Intel Xeon)."]}